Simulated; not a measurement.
{"formula": "Pb2B2O5", "space_group": "P1", "property": "point defect", "of": {"defect": "N on O's site", "site": ["O", "1a", 0.305, 0.266, 0.8427]}, "method": {"name": "r²SCAN supercell at one k-point, searched from several starting structures in PBEsol, corrected for its size, and set against HSE06's band edges", "program": "VASP 6.6.1, with our DFT code for the band edges and the permittivity, and pydefect 0.10.1 for the correction", "known_error": "Twenty-four acceptors' levels were 0.26 eV from measured ones on average, and mostly too deep; formation energies were 0.5 eV off for Schottky and Frenkel pairs, nearly all in halides, and a like calculation of neutral oxygen vacancies was 0.8 eV off."}, "notes": ["Charges from +3 to −1 were calculated, in a supercell of 108 atoms whose images lie 11.7 Å apart. There, at one mean-value k-point, away from Γ, VASP relaxed 16 defect structures with PBEsol, and then, with r²SCAN, the best at each charge that the defect held. A relaxation stops, often at its first step in the second functional, once it is predicted to gain under 4 meV more in the first or 8 meV in the second, and that gain is counted. One that runs out of steps may have up to 50 meV left. The size correction (after Kumagai and Oba) uses a static permittivity of 10.8 to 16.0 by axis. Of three sites it is on the one that is lowest at a charge of −1, by 0.01 and 0.07 eV in PBEsol. Its other charges were started only there, and on another site its levels may differ. Of the 15 sites that O has, only three were calculated.", "N₂ and O₂ are taken as no richer than at 1000 K and 1 bar, and all else is at 0 K.", "The remaining notes are on the crystal's structure and ground state.", "The gap in r²SCAN is typically 20 to 30% too narrow, by our tests.", "With spin–orbit coupling a gap in r²SCAN is usually too narrow, so it needn't be nearer the real one than the gap without."], "caution": "Some of these results are doubtful; see the notes after them.", "structure": {"cell": {"a": 6.999, "b": 7.243, "c": 7.843, "alpha": 76.39, "beta": 76.63, "gamma": 73.66}, "sites": [["Pb", "1a", 0, 0, 0], ["Pb", "1a", 0.0168, 0.0841, 0.4871], ["Pb", "1a", 0.1926, 0.5564, 0.328], ["Pb", "1a", 0.566, 0.9541, 0.8559], ["Pb", "1a", 0.6642, 0.4707, 0.6621], ["Pb", "1a", 0.7514, 0.4872, 0.1711], ["B", "1a", 0.0431, 0.6396, 0.7983], ["B", "1a", 0.1895, 0.3099, 0.6991], ["B", "1a", 0.2023, 0.3453, 0.0069], ["B", "1a", 0.4906, 0.8596, 0.3942], ["B", "1a", 0.5234, 0.1634, 0.1583], ["B", "1a", 0.53, 0.1572, 0.4825], ["O", "1a", 0.0334, 0.2586, 0.0983], ["O", "1a", 0.0455, 0.1889, 0.7305], ["O", "1a", 0.0782, 0.5215, 0.6735], ["O", "1a", 0.117, 0.562, 0.9557], ["O", "1a", 0.305, 0.266, 0.8427], ["O", "1a", 0.3255, 0.2877, 0.5236], ["O", "1a", 0.3445, 0.3235, 0.1262], ["O", "1a", 0.4699, 0.9702, 0.2272], ["O", "1a", 0.4866, 0.6675, 0.4335], ["O", "1a", 0.5153, 0.9504, 0.5223], ["O", "1a", 0.614, 0.2102, 0.2933], ["O", "1a", 0.6627, 0.1712, 0.5965], ["O", "1a", 0.6709, 0.1463, 0.9938], ["O", "1a", 0.9023, 0.4318, 0.407], ["O", "1a", 0.9314, 0.8271, 0.7695]], "relaxed_in": "r²SCAN", "starting_structure": "a calculated one from the Materials Project"}, "values": {"host_band_gap_eV": 3.76, "stable_charges": [2, 1, 0, -1], "transition_levels": [{"charges": "+2/+1", "above_valence_band_eV": 0.49, "below_conduction_band_eV": 3.27}, {"charges": "+1/0", "above_valence_band_eV": 1.16, "below_conduction_band_eV": 2.6}, {"charges": "0/-1", "above_valence_band_eV": 1.69, "below_conduction_band_eV": 2.08}], "formation_energy_with_fermi_level_at_valence_band_top_eV": {"+2": 1.18, "+1": 1.67, "0": 2.84, "-1": 4.52}, "formation_energy_with_fermi_level_in_mid_gap_eV": 2.64, "growth_for_these_energies": {"favours_the_defect": "most", "chemical_potentials_from_elements_at_0_K_eV": {"N": -1.03, "O": -2.64}, "in_equilibrium_with": ["N₂ gas at 1000 K and 1 bar", "elemental Pb", "solid PbB₄O₇ from the Materials Project"]}, "unpaired_electrons": {"+2": 1, "+1": 0, "0": 1, "-1": 0}, "capture_of_a_carrier": {"charge_before": 0, "captures": "electron", "zero_phonon_line_eV": 2.08, "relaxation_energy_eV": 1.16, "mean_phonon_energy_meV": 72, "huang_rhys_factor": null, "classical_barrier_to_nonradiative_capture_eV": 0.18, "emission_peak_if_radiative_eV": 0.92, "emission_width_at_300_K_eV": 0.72}}, "ground_state": {"method": "r²SCAN", "program": "our DFT code", "energy_above_hull_meV_per_atom": 0, "magnetic_order": "none"}, "notes_on_the_results": {"notes": ["Aligned by the mean electrostatic potential, HSE06's valence-band top lies 0.48 eV below r²SCAN's, and its conduction-band bottom 0.19 eV above r²SCAN's, whose gap is 3.09 eV with the supercell's settings. These values leave out spin–orbit coupling, which narrows the ground state's gap by 0.14 eV. Unless it is said below, a deep level stays put while those edges move, so its depth changes by that edge's shift.", "At a charge of −1, it has 2 B at 1.50 Å, where O had 2 B at 1.47 Å. At a charge of 0, with one unpaired electron and 68% of the atoms' spin on one N, it has 2 B at 1.52 Å, where O had 2 B at 1.47 Å. At a charge of +1, it has 2 B at 1.51 to 1.55 Å and 1 O at 1.56 Å, where O had 2 B at 1.47 Å, and lies 0.3 Å off the site. At a charge of +2, with one unpaired electron and 74% of the atoms' spin on one N and one O, it has 1 O at 1.40 Å and 2 B at 1.52 to 1.60 Å, where O had 2 B at 1.47 Å, and lies 0.3 Å off the site, and one O atom has moved 0.8 Å towards the defect's site.", "At a charge of 0 the defect can capture an electron from the conduction-band bottom, which frees 2.08 eV. The atoms then move, by 10.5 amu^½ Å in mass-weighted distance, and give 1.16 eV to phonons, so the emission peaks at 0.92 eV. Of that relaxation, 0.30 eV is the correction for the cell's size, mostly for the ions' polarisation beyond it. The motion and its forces are only those within the cell. By the forces that set off that motion, the phonons' mean energy is 72 meV, and so the Huang–Rhys factor is 16. That makes the band 0.68 eV wide at half its height in the cold, and 0.72 eV at 300 K. The two states' parabolas cross 0.18 eV up, which is the classical barrier to capture without light. Any error in HSE06's gap passes into these energies. Stiff modes rule the phonons' mean energy, and far softer ones the atoms' motion, so that Huang–Rhys factor can't be trusted. The electron is taken from its band's edge, though by this method it first traps itself in this crystal, by perhaps 0.18 eV, which would lower the zero-phonon line by as much. In our tests in GaN, this method's emission peaks were 0.15 to 0.9 eV too low.", "With the Fermi level at the valence-band top, the formation energy is 2.19 eV at a charge of +3. By these runs that charge is never stable, and in a larger cell the defect may not keep it.", "By this method, the last hole at a charge of +2 is bound hardly more deeply, if at all, than one that traps itself in the perfect crystal, which gains 0.64 eV with its self-interaction avoided. So it may belong or pass to the host, and that charge may not be stable. Only the nearest neighbours are listed, so longer bonds may be left out. In such a compound of Pb, HSE06's gap may be too wide as well as too narrow, and the levels' depths err with it. The edges' error also passes into the formation energies of charged states, and of those with a shallow or localised carrier."]}, "run_times": {"this_property": ["Our DFT code, r²SCAN single point (27 atoms, 36 k-points): 12 s on 16 vCPUs (AMD EPYC).", "Our DFT code, HSE06 single point with band energies (27 atoms, 18 k-points, bands at 4 k-points): 3.3 min on 16 vCPUs (AMD EPYC).", "Our DFT code, r²SCAN single point with band energies (27 atoms, 60 k-points, bands at 4 k-points): 17 s on 16 vCPUs (AMD EPYC).", "Our DFT code, r²SCAN DFPT Γ-point phonons, permittivity and Born charges with their ground state (27 atoms, 36 k-points, further k-points of its own for the field's response): 1.8 min on 16 vCPUs (AMD EPYC).", "pydefect, finite-size charge corrections, 19 runs: 2 to 3 s each on 4 vCPUs, summing to 49 s.", "Its runs, timed or not, include those on the perfect crystal, and any on an element, but not those behind its hull of competing phases."]}}